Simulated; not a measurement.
{"formula": "SiSe", "space_group": "Cmc2_1", "property": "orbital make-up of the electronic states", "method": {"name": "r²SCAN+rVV10, with Löwdin's projections of the states", "program": "our DFT code", "known_error": "In our tests on 61 crystals, our DFT code and VASP agreed within 0.05 eV on a centre and 1 point on a share nine times in ten, but another choice of orbitals often changes a share by 10 to 60% of itself, and typically moves a centre by 0.1 eV, or by 0.3 for an early metal's d and 0.7 for a metal's p."}, "notes": ["Our DFT code projects the states on free atoms' orbitals, made orthogonal by Löwdin's method, and our own script averages over energy, so counts and shares are approximate.", "A shell's centre is the mean energy of the middle 80% of its filled states, over all its element's atoms, and its marks are the means around their 10% and 90% points. Its count includes its share of the bonds, so a formally empty shell has one too.", "Energies are from the valence-band top, and states are counted down to −17 eV. A shell may have gaps between its marks, so its centre is a mean and needn't be a level. Weight in a distant band can pull a mark far out, and the centre too.", "The shares of the highest filled and the lowest empty state are means over any states that are degenerate with them. Those within 0.3 eV can differ, since a flatter band nearby can outweigh that state.", "The rest of the states lies in shells that aren't named, such as most elements' outer s, or in no orbital, as between the atoms.", "These states are calculated without spin–orbit coupling, which would split Se 4p."], "caution": "The crystal's structure or ground state is in some doubt; see the notes after the results.", "values": {"filled_shells": {"Si 3p": {"electrons_per_atom": 2.5, "centre_eV": null, "lower_mark_eV": null, "upper_mark_eV": -2.4}, "Se 4p": {"electrons_per_atom": 4.4, "centre_eV": -3.46, "lower_mark_eV": -6.9, "upper_mark_eV": -1.4}}, "shares_within_0.3_eV_of_the_valence_band_top_percent": {"Se 4p": 63, "Si 3p": 29, "the rest": 8}, "shares_within_0.3_eV_of_the_conduction_band_bottom_percent": {"Si 3p": 62, "Se 4p": 12, "the rest": 25}, "shares_of_the_highest_filled_state_percent": {"Se 4p": 56, "Si 3p": 34, "the rest": 10}, "shares_of_the_lowest_empty_state_percent": {"Si 3p": 64, "Se 4p": 11, "the rest": 25}}, "structure": {"cell": {"a": 3.506, "b": 14.032, "c": 3.967}, "sites": [["Si", "4a", 0, 0.0457, 0], ["Se", "4a", 0, 0.3493, 0.4433]], "relaxed_in": "r²SCAN+rVV10", "starting_structure": "a calculated one from the Alexandria database"}, "ground_state": {"method": "r²SCAN+rVV10", "program": "our DFT code", "energy_above_hull_meV_per_atom": 47, "magnetic_order": "none"}, "notes_on_the_results": {"notes": ["Part of Si 3p lies far down, among the s bands, which pull its lower mark down to −12.5 eV, and can pull its centre too, which comes out at −5.32 eV, so neither is given as a value.", "The remaining notes are on the crystal's structure and ground state.", "At its size, the gap in r²SCAN+rVV10 is typically 20 to 40% too narrow, by our tests, and can be under half the real one."]}, "run_times": {"this_property": ["Our DFT code, r²SCAN+rVV10 single point with density of states (4 atoms, 648 k-points, 3,584-point k-mesh for the density of states): 12 s on 16 vCPUs (AMD EPYC)."]}}